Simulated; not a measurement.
{"formula": "TlCdFe2Br8", "space_group": "P1", "property": "effective masses", "method": {"name": "r²SCAN+U+rVV10 without spin–orbit coupling or phonons, as the bare bands' conductivity masses, averaged over each edge's carriers at 300 K", "program": "The DFT code and BoltzTraP2 26.3.1"}, "notes": ["A carrier's mass is the harmonic mean over directions.", "The distance to the next band is the least at one k-point, among the states within 0.1 eV of the edge.", "The moments are held in their order, which a real crystal may have lost at 300 K. Another order, even of nearly the same energy, can halve or double a heavy mass.", "Values are capped at 50 mₑ. A heavier mass is only rough, and the interpolation's noise can make it far too light.", "These masses can depend strongly on the U, and with the same U two codes differed by a quarter in one of our tests. Real carriers in such a crystal may hop as small polarons, which are left out.", "The remaining notes are on the crystal's structure and ground state.", "In our tests on five chlorides and bromides, the gap in r²SCAN with a U was up to 1.5 eV too narrow.", "r²SCAN+U+rVV10 can choose the wrong magnetic order, or give one to a crystal that really has none.", "With a U, an order of the d orbitals can distort a crystal far more than it really does."], "caution": "Some of these results are doubtful; see the notes after them.", "structure": {"cell": {"a": 6.546, "b": 6.562, "c": 9.54, "alpha": 83.18, "beta": 84.05, "gamma": 70.88}, "sites": [["Tl", "1a", 0, 0, 0], ["Cd", "1a", 0.0369, 0.9373, 0.4736], ["Fe", "1a", 0.3961, 0.3069, 0.2658], ["Fe", "1a", 0.63, 0.5371, 0.7061], ["Br", "1a", 0.2441, 0.668, 0.7125], ["Br", "1a", 0.2709, 0.1928, 0.5031], ["Br", "1a", 0.2849, 0.713, 0.2619], ["Br", "1a", 0.3668, 0.2144, 0.0345], ["Br", "1a", 0.7372, 0.1553, 0.6971], ["Br", "1a", 0.7431, 0.5998, 0.9148], ["Br", "1a", 0.7612, 0.6871, 0.4919], ["Br", "1a", 0.7983, 0.2333, 0.2774]], "relaxed_in": "r²SCAN+U+rVV10 (U = 2.5 eV on Fe)", "starting_structure": "a calculated one from the Alexandria database"}, "values": {"electron_mass_mₑ": 18, "electron_masses_by_direction_mₑ": {"at 4° from b": 7.4, "at 7° from the normal to the ab plane": 36, "at 2° from the normal to the bc plane": "over 50"}, "electron_density_of_states_mass_mₑ": 8.3, "effective_density_of_conduction_states_at_300_K_per_cm3": 6e+20, "distance_to_the_next_conduction_band_of_its_spin_eV": 0.02, "hole_mass_mₑ": 42, "hole_masses_by_direction_mₑ": {"at 9° from the normal to the ac plane": 20, "at 14° from c": "over 50", "at 17° from the normal to the bc plane": "over 50"}, "hole_density_of_states_mass_mₑ": 11, "effective_density_of_valence_states_at_300_K_per_cm3": 8.9e+20, "distance_to_the_next_valence_band_of_its_spin_eV": 0.42}, "ground_state": {"method": "r²SCAN+U+rVV10", "program": "dft", "energy_above_hull_meV_per_atom": 77, "magnetic_order": "antiferromagnetic"}, "notes_on_the_results": {"notes": ["Electrons: 7.39 mₑ at 4° from b, 36.1 at 7° from the normal to the ab plane and 140 at 2° from the normal to the bc plane, with a harmonic mean of 17.6. Their density-of-states mass, with all bands and valleys, is 8.32 mₑ. At the edge's own wavevector, the next band of its spin lies 0.10 eV higher. Among the states within 0.1 eV of the edge, that vertical distance falls to about 0.02 eV.", "Holes: 20.2 mₑ at 9° from the normal to the ac plane, 84 at 14° from c and 100 at 17° from the normal to the bc plane, with a harmonic mean of 42.2. Their density-of-states mass, with all bands and valleys, is 10.8 mₑ. At the edge's own wavevector, the next band of its spin lies 0.59 eV lower. Among the states within 0.1 eV of the edge, that vertical distance falls to about 0.42 eV.", "The magnetic cell is twice as large as the crystal's primitive cell. That folds the bands, so the next band can be the same one, brought from another wavevector.", "The remaining notes are on the crystal's structure and ground state.", "The crystal's relaxation began in space group C2/m with 12 atoms in the primitive cell, and didn't keep that symmetry."], "on_the_method": {"known_error": "We have no test on magnets or on bands as narrow as its electrons' and holes', whose masses depend strongly on the functional and the U, and whose real carriers often hop as small polarons."}}, "run_times": {"this_property": ["r²SCAN+U+rVV10 single point with band energies, 4 runs (24 atoms, 64 k-points, spin-polarised): from 74 s (bands at 43 k-points) to 14 min (bands at 320 k-points) on 16 vCPUs, summing to 30 min.", "BoltzTraP2, band interpolation and Boltzmann transport (24 atoms, 14 bands, 117 irreducible k-points): 4 s on 4 vCPUs (Intel Xeon).", "Together these used 8.1 vCPU-hours."]}}